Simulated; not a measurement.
{"material": "amorphous Sn₅₅In₄₅ oxide", "family": "amorphous oxide semiconductors", "design": {"base": "Sn", "second": "In", "second_percent": 45, "third": null, "third_percent": 0, "fourth": null, "fourth_percent": 0}, "nominal_atomic_percent": {"In": 16.22, "O": 63.96, "Sn": 19.82}, "method": "One cell of this glass, which learned potentials quenched from the melt and DFT then relaxed. One cell's values scatter about the glass's. Springs kept the hot anions from pairing. So fast a quench leaves more disorder than a real glass has, and the composition may really crystallise or unmix. VASP then calculated the cells in r²SCAN+rVV10 at one k-point, without spin. A cell counts as relaxed if no force is over 0.15 eV/Å. A learned potential proposes how the ions follow a strain or a field, and directions in which it slides are pinned. That can leave one cell's modulus a fifth too high. The moduli are Voigt's averages, an upper bound. Neighbours are counted within 1.32 times the cation's usual distance to its three nearest anions, and their means are over the cations. The mean bond length averages each kind of bond's median. The formation energy is from the elements' crystals and molecules, whose runs had their own cutoff and k-meshes, with no correction. The electrons' responses are plain r²SCAN's. ε∞ is from our DFT code, by perturbation theory on a 3×3×3 mesh, with the cells as VASP had relaxed them. The ions' part of κ is VASP's, with Born charges from a finite field at one k-point. The spectrum is VASP's, of independent electrons on a 3×3×3 mesh, with the empty bands raised by HSE06's shift. Tauc's line is fitted where α is 30,000 to 200,000 per cm, and no gap is given where it ends well below the cells' lowest transitions. The index is at 633 nm, from our DFT code's ε∞, with that spectrum's dispersion.", "check_against_measurements": {"summary": "Against measurements on dense films and bulk glasses of oxides and oxynitrides, this method's mean error, and its root-mean-square error in a change, were: density 1% low and 5% (45 cases); Young's modulus 18% low and 21% (29 cases); index 1% high and 3% (34 cases); dielectric constant κ 3% low and 37% (76 cases); Tauc gap 13% low and 23% (31 cases, and 1 with no value). Over amorphous materials of all sorts, they were 1% high and 2% for 50 bond lengths, and 1% high and 13% for 53 coordination numbers. No formation energy or thermal conductivity was compared. Those cases had ε∞ from VASP's finite field at one k-point, so the index and κ with our DFT code's ε∞ haven't been compared with measurements.", "properties": {"density": {"bar": "met", "least_change_taken_as_resolved": "12%"}, "Young's modulus": {"bar": "missed, with an error in a change of 21% (23% among films), against a bar of 11% and 64% for predicting no change", "least_change_taken_as_resolved": "26%"}, "refractive index": {"bar": "missed, with an error in a change of 4.1% among films, against a bar of 3.5% and 19% for predicting no change", "least_change_taken_as_resolved": "7%"}, "dielectric constant κ": {"bar": "missed, with an error in a change of 37% (45% among films), against a bar of 15% and 90% for predicting no change", "least_change_taken_as_resolved": "57%"}, "mean bond length": {"bar": "missed, with an error in a change of 2.7% among films, against a bar of 2% and 22% for predicting no change", "least_change_taken_as_resolved": "4%"}, "mean coordination number": {"bar": "missed, with an error in a change of 13% (15% among films), against a bar of 10% and 69% for predicting no change", "least_change_taken_as_resolved": "17%"}}}, "atoms_in_the_cell": {"In": 16, "O": 62, "Sn": 19}, "density_g_per_cm3": 6.958, "youngs_modulus_gpa": 135.378, "mean_coordination": 5.971, "mean_bond_length_angstrom": 2.123, "formation_energy_ev_per_atom": -1.788, "static_dielectric_constant": 16.102, "refractive_index": 2.222, "bulk_modulus_gpa": 131.743, "shear_modulus_gpa": 50.942, "electronic_dielectric_constant": 4.576, "hse06_gap_between_levels_at_gamma_ev": 1.908, "failures": [], "structure_from_the_learned_potential": {"cubic_cell_side_angstrom": 10.691, "positions_angstrom": {"In": [[1.037, 10.321, 7.192], [10.078, 8.06, 1.006], [9.963, 4.646, 6.253], [9.358, 1.164, 0.973], [2.613, 6.759, 6.129], [4.034, 5.135, 8.585], [3.319, 10.468, 4.899], [6.914, 8.876, 10.174], [5.498, 8.177, 6.713], [8.658, 6.404, 3.642], [4.27, 0.541, 8.649], [7.473, 6.023, 9.013], [1.278, 5.112, 3.161], [6.431, 2.721, 9.838], [6.254, 0.731, 6.073], [3.422, 2.862, 0.548]], "O": [[2.529, 10.009, 8.61], [9.498, 8.594, 2.975], [2.308, 3.668, 4.254], [3.236, 4.734, 6.737], [2.832, 2.005, 7.942], [7.737, 4.351, 10.259], [0.498, 1.52, 2.36], [4.932, 4.139, 10.33], [6.37, 5.293, 2.477], [6.177, 6.882, 10.394], [8.12, 0.35, 7.109], [4.988, 9.417, 9.552], [4.1, 9.694, 3.116], [10.09, 2.787, 10.055], [1.887, 8.971, 5.81], [4.048, 1.87, 5.166], [6.168, 0.286, 3.803], [1.297, 7.089, 1.576], [8.408, 3.479, 7.325], [2.331, 4.158, 9.671], [3.53, 6.448, 10.467], [7.016, 7.692, 3.252], [9.56, 2.664, 4.775], [3.385, 1.452, 2.275], [6.71, 2.547, 5.297], [9.4, 7.656, 5.415], [3.626, 4.373, 1.987], [1.996, 1.524, 10.552], [6.533, 6.458, 5.82], [8.738, 3.02, 1.837], [3.87, 7.259, 7.906], [8.9, 6.109, 7.563], [0.818, 4.367, 1.289], [4.252, 7.608, 5.075], [10.384, 5.408, 4.364], [7.967, 1.184, 9.997], [0.792, 6.28, 6.959], [8.867, 7.84, 10.011], [4.632, 10.185, 6.591], [1.555, 1.072, 5.471], [10.573, 10.149, 0.634], [7.159, 8.351, 8.016], [1.347, 7.555, 9.592], [0.009, 1.043, 8.278], [10.119, 10.182, 5.323], [10.469, 5.544, 9.822], [9.289, 6.118, 1.658], [7.093, 9.366, 5.42], [4.33, 6.963, 2.362], [1.448, 9.671, 3.155], [5.015, 4.611, 4.743], [5.925, 2.512, 2.547], [4.969, 1.37, 0.082], [1.814, 7.064, 4.041], [8.701, 0.682, 3.105], [0.723, 3.391, 7.124], [10.209, 8.98, 7.823], [5.835, 1.776, 8.04], [7.904, 4.643, 4.559], [2.838, 9.328, 0.757], [6.024, 4.792, 7.99], [6.827, 9.957, 1.373]], "Sn": [[1.588, 5.786, 0.02], [5.55, 6.473, 3.984], [6.624, 4.398, 6.135], [10.565, 1.113, 4.212], [5.16, 5.683, 0.986], [1.146, 2.585, 8.993], [10.415, 7.087, 8.441], [1.652, 0.205, 1.369], [8.588, 9.079, 6.679], [4.24, 3.171, 3.574], [9.475, 4.429, 0.58], [5.241, 0.5, 2.007], [2.482, 2.929, 6.152], [0.297, 8.489, 4.504], [7.596, 9.603, 3.379], [8.856, 1.782, 8.263], [3.232, 8.399, 9.562], [2.821, 8.212, 2.528], [7.814, 2.779, 3.613]]}}, "structure_relaxed_by_dft": {"cubic_cell_side_angstrom": 10.666, "positions_angstrom": {"In": [[1.036, 10.289, 7.182], [10.061, 8.046, 0.991], [9.944, 4.647, 6.214], [9.321, 1.152, 0.971], [2.61, 6.745, 6.113], [4.026, 5.126, 8.567], [3.318, 10.426, 4.891], [6.914, 8.874, 10.144], [5.484, 8.159, 6.702], [8.635, 6.387, 3.609], [4.259, 0.537, 8.63], [7.451, 6.018, 8.993], [1.303, 5.084, 3.146], [6.41, 2.714, 9.823], [6.222, 0.738, 6.052], [3.4, 2.867, 0.55]], "O": [[2.519, 9.98, 8.597], [9.478, 8.578, 2.96], [2.3, 3.634, 4.247], [3.224, 4.723, 6.722], [2.828, 2.0, 7.931], [7.71, 4.34, 10.235], [0.489, 1.523, 2.358], [4.918, 4.13, 10.319], [6.374, 5.269, 2.487], [6.168, 6.881, 10.388], [8.095, 0.35, 7.077], [4.978, 9.396, 9.542], [4.094, 9.672, 3.093], [10.056, 2.765, 10.039], [1.881, 8.936, 5.798], [4.055, 1.853, 5.168], [6.138, 0.287, 3.801], [1.297, 7.077, 1.565], [8.388, 3.477, 7.31], [2.321, 4.149, 9.641], [3.527, 6.436, 10.454], [6.99, 7.682, 3.232], [9.556, 2.672, 4.761], [3.369, 1.455, 2.282], [6.693, 2.549, 5.278], [9.368, 7.627, 5.396], [3.608, 4.377, 1.999], [1.988, 1.517, 10.523], [6.518, 6.447, 5.819], [8.706, 3.015, 1.826], [3.863, 7.24, 7.891], [8.87, 6.089, 7.535], [0.824, 4.343, 1.278], [4.24, 7.608, 5.056], [10.375, 5.407, 4.326], [7.931, 1.152, 9.972], [0.789, 6.269, 6.931], [8.854, 7.827, 9.976], [4.613, 10.159, 6.592], [1.556, 1.061, 5.461], [10.548, 10.127, 0.626], [7.142, 8.337, 8.005], [1.346, 7.53, 9.561], [10.666, 1.041, 8.246], [10.087, 10.151, 5.311], [10.448, 5.513, 9.783], [9.267, 6.106, 1.633], [7.065, 9.336, 5.402], [4.33, 6.945, 2.359], [1.44, 9.652, 3.149], [5.004, 4.604, 4.74], [5.914, 2.505, 2.529], [4.947, 1.361, 0.084], [1.822, 7.043, 4.021], [8.677, 0.683, 3.112], [0.717, 3.385, 7.103], [10.185, 8.953, 7.803], [5.822, 1.783, 8.02], [7.907, 4.641, 4.563], [2.821, 9.305, 0.753], [6.006, 4.777, 7.983], [6.825, 9.947, 1.367]], "Sn": [[1.585, 5.77, 0.016], [5.541, 6.46, 3.985], [6.623, 4.39, 6.134], [10.543, 1.106, 4.209], [5.165, 5.673, 0.993], [1.133, 2.58, 8.97], [10.384, 7.062, 8.416], [1.645, 0.212, 1.37], [8.564, 9.054, 6.659], [4.238, 3.157, 3.574], [9.453, 4.413, 0.572], [5.225, 0.501, 2.0], [2.48, 2.914, 6.142], [0.293, 8.451, 4.492], [7.575, 9.583, 3.372], [8.82, 1.774, 8.24], [3.228, 8.377, 9.545], [2.821, 8.191, 2.516], [7.801, 2.785, 3.605]]}}, "run_times": ["melt and quench on the learned potential PET-MAD-S 1.6, 5 runs (97 to 100 atoms): 2,362 to 6,273 s each on 16 vCPUs (AMD EPYC, Intel Xeon).", "r²SCAN response to a field in our DFT code, 4 runs (97 to 100 atoms): 27 to 35 s each on one H100."]}